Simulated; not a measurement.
{"formula": "Zr3Pd4As4", "space_group": "Pm", "property": "plasma frequency and Fermi velocity", "method": {"name": "r²SCAN", "program": "The DFT code and BoltzTraP2 26.3.1", "known_error": "In our tests on 28 metals, its plasma frequencies missed the measured ones by 13% in the median and were mostly too high, most of all in the magnets Fe and FeSn, at 1.7 and 2.6 times the measured."}, "notes": ["BoltzTraP2 interpolated the bands from 731 irreducible k-points. The sums over the Fermi surface are at 300 K, without spin–orbit coupling. The plasma frequency is Drude's, unscreened. All electrons are taken to have one mean free path λ, which isn't calculated. Correlations that make electrons heavier are left out."], "caution": "Some of these results are doubtful; see the notes after them.", "structure": {"cell": {"a": 6.638, "b": 3.928, "c": 7.696, "beta": 90.27}, "sites": [["Zr", "1a", 0, 0, 0], ["Zr", "1a", 0.4949, 0, 0.1341], ["Zr", "1b", 0.5707, 0.5, 0.5114], ["Pd", "1a", 0.4042, 0, 0.7596], ["Pd", "1a", 0.8901, 0, 0.3832], ["Pd", "1b", 0.184, 0.5, 0.2629], ["Pd", "1b", 0.6744, 0.5, 0.8807], ["As", "1a", 0.2868, 0, 0.4479], ["As", "1a", 0.8089, 0, 0.6967], ["As", "1b", 0.2737, 0.5, 0.9394], ["As", "1b", 0.784, 0.5, 0.1957]], "relaxed_in": "r²SCAN", "starting_structure": "a calculated one from the Open Quantum Materials Database"}, "values": {"plasma_frequency_eV": 1.03, "rms_fermi_velocity_1e5_m_per_s": 2.66, "resistivity_times_mean_free_path_1e-16_ohm_m2": 132, "lowest_plasma_frequency_eV": 0.82, "highest_plasma_frequency_eV": 1.14, "resistivity_times_mean_free_path_along_best_axis_1e-16_ohm_m2": 101, "resistivity_times_mean_free_path_along_worst_axis_1e-16_ohm_m2": 214}, "ground_state": {"method": "r²SCAN", "program": "dft", "energy_above_hull_meV_per_atom": 0, "magnetic_order": "none"}, "notes_on_the_results": {"notes": ["The plasma frequency is 1.14 eV at 12° from [101], 1.10 along b and 0.82 at 4° from [10−1], with a root mean square of 1.03. On their own k-mesh, these sums have 0.10 states per eV and atom at the Fermi level.", "The resistivity times λ is 101 × 10⁻¹⁶ Ω m² along b, 122 at 17° from [101] and 214 at 9° from [10−1], with a harmonic mean of 132.", "In this method it has few carriers, whose number rests on a slight overlap of the bands, so these figures are only rough."]}, "run_times": {"this_property": ["r²SCAN single point with band energies, 5 runs (11 atoms, 216 k-points): from 22 s (bands at 105 k-points) to 49 s (bands at 731 k-points) on 16 vCPUs (AMD EPYC), summing to 2.7 min.", "BoltzTraP2, band interpolation and Boltzmann transport, 3 runs (11 atoms, 4 bands): from 3 s (105 irreducible k-points) to 6 s (731 irreducible k-points) on 4 vCPUs (AMD EPYC), summing to 12 s.", "Together these used 44 vCPU-minutes."]}}